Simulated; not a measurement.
{"formula": "Bi6Cr2O15", "space_group": "Ccc2", "property": "electric field gradients and quadrupole couplings", "method": {"name": "r²SCAN", "program": "dft", "known_error": "In our tests on 74 crystals, 83 quadrupole couplings of various elements lay typically 10% from the measured ones, and within 25% four times in five, though small ones can be far off."}, "notes": ["The gradients are for atoms at rest. Vzz is the tensor's principal value of largest size. A coupling is the size of eQVzz/h, for the isotope's tabulated quadrupole moment Q (Stone, IAEA, INDC(NDS)-0833, 2021, and for Bi arXiv:2503.19488). A site's number counts its element's sites in the structure's order. The gradients are calculated with harder PAW data than usual, which can change the gradients at elements other than Bi by about a tenth.", "Spin–orbit coupling is left out, which can move the gradients at and beside Bi. In our tests it moved some heavy elements' by next to nothing, and Bi's in Bi₂Se₃ by over half."], "caution": "Some of these results are doubtful; see the notes after them.", "structure": {"cell": {"a": 12.466, "b": 19.912, "c": 5.921}, "sites": [["Bi", "8d", 0.0993, 0.2015, -0.0005], ["Bi", "8d", 0.1081, 0.0642, 0.3989], ["Bi", "8d", 0.1817, 0.4326, 1], ["Cr", "8d", 0.131, 0.3378, 0.5285], ["O", "4a", 0, 0, 0.2231], ["O", "8d", 0.0104, 0.1568, 0.2768], ["O", "8d", 0.0493, 0.275, 0.5871], ["O", "8d", 0.0679, 0.4088, 0.5349], ["O", "8d", 0.1555, 0.097, 0.0517], ["O", "8d", 0.1867, 0.3279, 0.2794], ["O", "8d", 0.2245, 0.3408, 0.7301], ["O", "8d", 0.2478, 0.4982, 0.2642]], "relaxed_in": "r²SCAN", "starting_structure": "a calculated one from the Materials Project"}, "values": {"sites": {"Bi1": {"Vzz_1e21_V_per_m2": -58.7, "asymmetry": 0.41, "Vzz_axis": "at 38° to its shortest bond (to O)", "isotope": "209Bi", "quadrupole_coupling_size_MHz": 599, "highest_NQR_line_MHz": 98.5}, "Bi2": {"Vzz_1e21_V_per_m2": -44.1, "asymmetry": 0.14, "Vzz_axis": "at 31° to its shortest bond (to O)", "isotope": "209Bi", "quadrupole_coupling_size_MHz": 450, "highest_NQR_line_MHz": 74.9}, "Bi3": {"Vzz_1e21_V_per_m2": -57.6, "asymmetry": 0.34, "Vzz_axis": "at 54° to its shortest bond (to O)", "isotope": "209Bi", "quadrupole_coupling_size_MHz": 588, "highest_NQR_line_MHz": 97.1}, "Cr": {"Vzz_1e21_V_per_m2": 1.49, "asymmetry": 0.24, "isotope": "53Cr", "quadrupole_coupling_size_MHz": 5.39, "highest_NQR_line_MHz": 2.72}, "O1": {"Vzz_1e21_V_per_m2": 6.71, "asymmetry": 0.82, "isotope": "17O", "quadrupole_coupling_size_MHz": 4.15, "highest_NQR_line_MHz": 1.13}, "O2": {"Vzz_1e21_V_per_m2": -6.84, "asymmetry": 0.81, "isotope": "17O", "quadrupole_coupling_size_MHz": 4.23, "highest_NQR_line_MHz": 1.15}, "O3": {"Vzz_1e21_V_per_m2": 4.42, "asymmetry": 0.7, "isotope": "17O", "quadrupole_coupling_size_MHz": 2.73, "highest_NQR_line_MHz": 0.76}, "O4": {"Vzz_1e21_V_per_m2": 2.28, "asymmetry": 0.72, "isotope": "17O", "quadrupole_coupling_size_MHz": 1.41, "highest_NQR_line_MHz": 0.39}, "O5": {"Vzz_1e21_V_per_m2": -5.89, "asymmetry": 0.37, "isotope": "17O", "quadrupole_coupling_size_MHz": 3.65, "highest_NQR_line_MHz": 1.07}, "O6": {"Vzz_1e21_V_per_m2": 2.66, "asymmetry": 0.31, "isotope": "17O", "quadrupole_coupling_size_MHz": 1.64, "highest_NQR_line_MHz": 0.484}, "O7": {"Vzz_1e21_V_per_m2": 3.42, "asymmetry": 0.53, "isotope": "17O", "quadrupole_coupling_size_MHz": 2.12, "highest_NQR_line_MHz": 0.606}, "O8": {"Vzz_1e21_V_per_m2": -6.11, "asymmetry": 0.62, "isotope": "17O", "quadrupole_coupling_size_MHz": 3.78, "highest_NQR_line_MHz": 1.06}}}, "ground_state": {"method": "r²SCAN", "program": "dft", "energy_above_hull_meV_per_atom": 0, "magnetic_order": "none"}, "notes_on_the_results": {"notes": ["By Löwdin's projections, Bi1's p orbital along the axis of Vzz holds 0.67 electrons, and the two across it 0.48 each on average; Bi2's p orbital along the axis of Vzz holds 0.63 electrons, and the two across it 0.51 each on average; Bi3's p orbital along the axis of Vzz holds 0.67 electrons, and the two across it 0.49 each on average. These counts move charge from anions to cations, so they compare only between sites with like neighbours, and to about 0.03 electron. In our tests an imbalance of under 0.2 electron followed the gradient poorly.", "Where the asymmetry is near 1, Vzz's sign and axis say little.", "The remaining notes are on the crystal's structure and ground state.", "Without spin–orbit coupling, a wide gap in r²SCAN of an oxide of Bi is typically within about 10% of the measured edge of absorption."]}, "run_times": {"this_property": ["r²SCAN single point with electric field gradients (46 atoms, 72 k-points, 800 eV cutoff): 2.4 min on 16 vCPUs (AMD EPYC).", "r²SCAN single point (46 atoms, 72 k-points): 66 s on 16 vCPUs (AMD EPYC).", "Together these used 55 vCPU-minutes."]}}